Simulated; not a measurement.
{"property": "adsorption energy beyond DFT", "adsorbate": "HCl", "adsorbate_name": "hydrogen chloride", "adsorbate_formula": "HCl", "surface": "bare W(110)", "series": ["Adsorption of the hydrides of Si, P, S and Cl on bare W(110), changing the element", "Adsorption of the hydrogen halides on bare W(110), changing the halogen", "Adsorption of chlorinating gases on bare W(110), changing the gas", "Adsorption of HCl on the close-packed faces of bare metals, changing the metal", "Adsorption of HCl on the metals, nitrides and oxides that meet in selective deposition, changing the surface"], "definition": "The energy of the slab with one adsorbate, less those of the relaxed clean slab and the free adsorbate, so that a negative one means binding. It has no zero-point, thermal or spin–orbit term.", "slab": "The slab was cut from the bulk crystal, with 4 atomic layers. The lowest 2 are held at the bulk's places. Its cell has 64 W, and one adsorbate on one side, which is 0.88 per nm².", "structures": "A value beyond DFT is from single points on r²SCAN+rVV10's lattice and structures, and not at its own minimum. The structure with the adsorbate is the lowest found in which it stays whole, from poses that learned potentials proposed. Its Cl is bonded to 1 W of the surface.", "methods": {"RPA": "Exact exchange and the RPA's correlation on PBEsol's orbitals, with PAW, cutoffs of 570 eV for the orbitals and 200 eV for the response, and the DFT code's own corrections for that cutoff and for the mesh. It takes the whole slab, without spin, in a cell 22 Å high, with a shifted 2×2 mesh, and the free adsorbate in a box. The slab has Fermi–Dirac smearing of 0.1 eV.", "the functionals": "Plane-wave PAW DFT, with a dipole correction and Gaussian smearing of 0.2 eV, extrapolated to none. r²SCAN+rVV10 relaxed the slabs at a cutoff of 570 eV with a Γ-centred 3×3 mesh. rev-vdW-DF2, vdW-DF2 and RPBE each relaxed the lowest structure and its references again, with no search of its own (so a looser form may be lower in it) and with the slab scaled to its own lattice, at 510 eV (570 for vdW-DF2). The free adsorbate is in a box, at Γ with 0.01 eV of smearing. The DFT code's cutoffs are the middle of a smooth edge, and its single points have its search for lower electronic states. The slab's runs have no spin."}, "known_errors": {"beyond DFT": "This sort of face and adsorbate is unchecked against measurements. Against 16 measured energies of NH₃ and small organic molecules on Cu, Ag, Au and Pt, RPA erred by 0.12 eV (18%) on average, and missed our marks for changes between like cases; r²SCAN+rVV10 erred by 0.22 eV (31%) in the same cases. In tests of convergence alone, a finer mesh or a higher response cutoff moved the RPA by 0.01 eV (1%) on average.", "the functionals": "Against 16 measured energies of NH₃ and small organic molecules on Cu, Ag, Au and Pt, r²SCAN+rVV10 failed our check. It missed them by 0.22 eV on average (31% of their mean), always binding too strongly, and changes between like cases by 0.22 eV (42%). The other methods' errors in the energies were 11% in rev-vdW-DF2, 34% in vdW-DF2 and 55% in RPBE (4 cases). None of those adsorbates had Cl. Against the RPA on its own structures, on Cu, Ru, Mo and TiN, r²SCAN+rVV10 bound molecules more strongly by 0.42 eV on average (44%, in 38 cases), and atoms and radicals by 0.45 eV (12%, in 17). rev-vdW-DF2 did so by 21% and 13%. In 70 random cases, two searches that were at least as thorough as this one differed by over 0.05 eV in five (by up to 1.2 eV, or about 50%), and in a sixth only one of them found a minimum with the molecule whole. So a lower structure is missed in a few per cent or more. In 25 cases, 1.3 to 2 times the area moved the energy by 0.02 eV on average (1%), and 0.19 at most. On ten metallic faces two more held layers moved CO's and O's energies by 0.06 eV on average (2%), and by 0.13 at most."}, "notes": ["In r²SCAN+rVV10 the search also met a lower product of a reaction, so the whole adsorbate is at best metastable."], "adsorption_energy_eV": {"RPA": -0.24, "r²SCAN+rVV10": -0.43, "rev-vdW-DF2": -0.34, "vdW-DF2": -0.17, "RPBE": -0.04}, "agreement": "All the methods agree on the sign.", "structure": {"about": "In Å, from the slab's nearest atom, with z along the outward normal.", "cell_ang": [[10.951, 0.0, 0.0], [-3.65, 10.325, 0.0], [0.0, 0.0, 24.0]], "adsorbate": ["Cl -0.05 -0.07 2.67", "H 0.68 0.97 2.94"], "nearest_atoms_of_the_slab": ["W 0.00 0.00 0.00", "W 1.83 2.59 -0.08", "W -0.91 2.60 -0.09", "W 2.75 0.01 -0.09", "W -2.75 0.00 -0.09", "W 0.91 -2.60 -0.09", "W -1.83 -2.59 -0.08", "W -0.91 -1.29 -2.24", "W 0.91 5.17 -0.07", "W 4.57 2.58 -0.07"]}, "run_times": ["the RPA on PBEsol's orbitals, in the DFT code, 3 runs (2 to 66 atoms): 21 to 202 s each on one H200."]}